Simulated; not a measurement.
{"formula": "LiTl2CeBr6", "space_group": "P2_1/c", "property": "orbital make-up of the electronic states", "method": {"name": "r²SCAN+U (U = 1 eV on Ce), with Löwdin's projections of the states", "program": "dft", "known_error": "We haven't tested it with a U on an f shell, and without a U another choice of orbitals often changes a share by 10 to 60% of itself, and typically moves a centre by 0.1 eV, or by 0.3 for an early metal's d and 0.7 for a metal's p."}, "notes": ["The DFT code projects the states on free atoms' orbitals, made orthogonal by Löwdin's method, and our own script averages over energy, so counts and shares are approximate.", "A shell's centre is the mean energy of the middle 80% of its filled states, over all its element's atoms, and its marks are the means around their 10% and 90% points. Its count includes its share of the bonds, so a formally empty shell has one too.", "Energies are from the valence-band top, and states are counted down to −12 eV, or −17 for Tl 6s, Tl 6p, Ce 5d and Br 4p. A shell may have gaps between its marks, so its centre is a mean and needn't be a level. Weight in a distant band can pull a mark far out, and the centre too.", "The U lowers the filled states of the shell that it acts on and raises the empty ones, so these figures depend on its size.", "The shares of the highest filled and the lowest empty state are means over any states that are degenerate with them. Those within 0.3 eV can differ, since a flatter band nearby can outweigh that state.", "The rest of the states lies in shells that aren't named, such as most elements' outer s, or in no orbital, as between the atoms. Most metals' empty p shells aren't projected on, so their neighbours' counts and shares take in part of that weight.", "The d shell of Ce is wide enough to take in part of the neighbours' states, so its weight in the filled states can be too high.", "These states are calculated without spin–orbit coupling, which would split Br 4p, Ce 4f and Tl 6p.", "The remaining notes are on the crystal's structure and ground state.", "In our tests on UO₂, CeO₂ and CeF₃, the gap in r²SCAN+U was about 1 to 3 eV too narrow (against the measured gaps in Chen and Kaltsoyannis, J. Phys. Chem. C 126, 11426, 2022; Lukens et al., Chemical Science, 2023; and Itoh et al., Journal of Luminescence, 2009).", "r²SCAN+U can choose the wrong magnetic order, or give one to a crystal that really has none."], "caution": "The crystal's structure or ground state is in some doubt; see the notes after the results.", "structure": {"cell": {"a": 7.558, "b": 7.98, "c": 13.2, "beta": 124.34}, "sites": [["Li", "2a", 0, 0, 0], ["Tl", "4e", 0.2219, 0.0775, 0.7467], ["Ce", "2d", 0.5, 0, 0.5], ["Br", "4e", 0.1389, 0.2015, 0.4527], ["Br", "4e", 0.2551, 0.6931, 0.4531], ["Br", "4e", 0.3379, 0.018, 0.2412]], "relaxed_in": "r²SCAN+U (U = 1 eV on Ce)", "starting_structure": "a calculated one from the Alexandria database"}, "values": {"filled_shells": {"Tl 6s": {"electrons_per_atom": 2.0, "centre_eV": -4.11, "lower_mark_eV": -5.1, "upper_mark_eV": -1.2}, "Tl 6p": {"electrons_per_atom": 0.7, "centre_eV": null, "lower_mark_eV": null, "upper_mark_eV": -1.9}, "Ce 5d": {"electrons_per_atom": 1.6, "centre_eV": null, "lower_mark_eV": null, "upper_mark_eV": -1.9}, "Ce 4f": {"electrons_per_atom": 1.2, "centre_eV": -0.14, "lower_mark_eV": -1.8, "upper_mark_eV": 0.0}, "Br 4p": {"electrons_per_atom": 5.4, "centre_eV": -2.3, "lower_mark_eV": -3.5, "upper_mark_eV": -1.4}}, "shares_within_0.3_eV_of_the_valence_band_top_percent": {"Ce 4f": 100}, "shares_within_0.3_eV_of_the_conduction_band_bottom_percent": {"Ce 4f": 96, "Br 4p": 3, "the rest": 1}, "shares_of_the_highest_filled_state_percent": {"Ce 4f": 100}, "shares_of_the_lowest_empty_state_percent": {"Ce 4f": 95, "Br 4p": 2, "Tl 6p": 1, "the rest": 1}, "other_spins_edge_below_the_valence_band_top_eV": 0.95, "other_spins_edge_above_the_conduction_band_bottom_eV": 0.85, "top_and_bottom_have_opposite_spins": false}, "ground_state": {"method": "r²SCAN+U", "program": "dft", "energy_above_hull_meV_per_atom": 32, "magnetic_order": "ferromagnetic", "kind_of_order_is_decided_in_this_method": false}, "notes_on_the_results": {"notes": ["Part of Tl 6p lies far down, among the s bands, which pull its lower mark down to −14.4 eV, and can pull its centre too, which comes out at −4.14 eV, so neither is given as a value.", "Part of Ce 5d lies far down, among the s bands, which pull its lower mark down to −14.0 eV, and can pull its centre too, which comes out at −3.98 eV, so neither is given as a value.", "The remaining notes are on the crystal's structure and ground state.", "The magnetic order is undecided, since the lowest states are too close to rank with confidence. The spins lie 7.6 Å or more apart and hardly couple, so they would be paramagnetic at all but the lowest temperatures.", "The electrons with a U may settle in several states, and this is the lowest that a search found in this cell."]}, "run_times": {"this_property": ["r²SCAN+U single point with density of states (20 atoms, 48 k-points, 280-point k-mesh for the density of states, spin-polarised): 4.2 min on 16 vCPUs (Intel Xeon)."]}}